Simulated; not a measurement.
{"formula": "La7Pt2Ge2", "space_group": "Imm2", "property": "plasma frequency and Fermi velocity", "method": {"name": "r²SCAN", "program": "The DFT code and BoltzTraP2 26.3.1", "known_error": "In our tests on 28 metals, its plasma frequencies missed the measured ones by 13% in the median and were mostly too high, most of all in the magnets Fe and FeSn, at 1.7 and 2.6 times the measured."}, "notes": ["BoltzTraP2 interpolated the bands from 818 irreducible k-points. The sums over the Fermi surface are at 300 K, without spin–orbit coupling. The plasma frequency is Drude's, unscreened. All electrons are taken to have one mean free path λ, which isn't calculated. Correlations that make electrons heavier are left out.", "These are the figures of the magnetic order that is given, and can change much with that order.", "The remaining notes are on the crystal's structure and ground state.", "r²SCAN can give a metal moments that are too large, or that the real one lacks, and can choose the wrong order."], "structure": {"cell": {"a": 4.406, "b": 14.789, "c": 10.03}, "sites": [["La", "2a", 0, 0, 0], ["La", "4d", 0, 0.1132, 0.4054], ["La", "4d", 0, 0.3193, 0.6327], ["La", "4d", 0, 0.371, 0.2352], ["Pt", "2a", 0, 0, 0.6682], ["Pt", "2b", 0, 0.5, 0.7393], ["Ge", "4d", 0, 0.2293, 0.9282]], "relaxed_in": "r²SCAN", "starting_structure": "a calculated one from the Alexandria database"}, "values": {"plasma_frequency_eV": 1.54, "rms_fermi_velocity_1e5_m_per_s": 1.88, "resistivity_times_mean_free_path_1e-16_ohm_m2": 42.9, "lowest_plasma_frequency_eV": 1.26, "highest_plasma_frequency_eV": 1.85, "resistivity_times_mean_free_path_along_best_axis_1e-16_ohm_m2": 33.0, "resistivity_times_mean_free_path_along_worst_axis_1e-16_ohm_m2": 55.3, "spin_polarisation_of_current_percent": 44}, "ground_state": {"method": "r²SCAN", "program": "dft", "energy_above_hull_meV_per_atom": 72, "magnetic_order": "ferromagnetic"}, "notes_on_the_results": {"notes": ["The plasma frequency is 1.85 eV along a, 1.45 along b and 1.26 along c, with a root mean square of 1.54.", "The resistivity times λ is 33.0 × 10⁻¹⁶ Ω m² along a, 46.4 along b and 55.3 along c, with a harmonic mean of 42.9.", "The mean plasma frequency is 1.30 eV for the majority spin and 0.82 eV for the minority spin, which add in squares. In these sums the two spins have 0.43 and 0.33 states per eV and atom, with root-mean-square velocities of 2.12 and 1.52 × 10⁵ m/s. With one relaxation time, the current's spin polarisation is 44%, in favour of the majority spin."]}, "run_times": {"this_property": ["r²SCAN single point with band energies, 8 runs (11 atoms, 384 k-points, spin-polarised): from 90 s (bands at 54 k-points) to 3.1 min (bands at 409 k-points) on 16 vCPUs (AMD EPYC), summing to 19 min.", "BoltzTraP2, band interpolation and Boltzmann transport, 4 runs (11 atoms, 14 bands): from 8 s (54 irreducible k-points) to 12 s (818 irreducible k-points) on 4 vCPUs (AMD EPYC), summing to 38 s.", "Together these used 5.1 vCPU-hours."]}}